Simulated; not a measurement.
{"formula": "GeSi2O6", "space_group": "C2/c", "property": "lattice thermal conductivity", "of": {"temperature_K": 300}, "method": {"name": "the phonons' Boltzmann equation with three-phonon, four-phonon and isotope scattering, and wave-like tunnelling between branches, on forces from r²SCAN", "program": "The DFT code, and phono3py 4.13, with our own scripts for the force constants, the four-phonon rates and the isotopes' scattering", "known_error": "In our test of r²SCAN near 300 K on 44 crystals that are bonded in three dimensions, it lay typically 13% above single crystals' measured values and 50% above polycrystals', and one in ten was off by a factor of 2. Our first tests had four-phonon rates from the quartic constants alone. With this record's method, on r²SCAN's or r²SCAN+rVV10's forces from the DFT code, 68 crystals' conductivities near 300 K lay a median of 12% above their measured values, and missed them by a factor of 1.3 on average. Most of those have no molecular ion."}, "notes": ["Ge and Si are ordered here on sites with like surroundings, over which a real sample may mix them at random. The conductivity is the ordered model's. Scattering by disorder is left out, so the disordered alloy's may be several times lower, above all where it mixes unlike masses.", "The conductivity is a mean over directions, for the perfect lattice as it is at 0 K, whether or not that survives to this temperature.", "The force constants were fitted to the forces in 78 randomly displaced supercells, with Born charges found by perturbation theory with r²SCAN.", "The strongest bonds set the cubic forces' share, which says little of a loosely held atom.", "The carriers' medians are weighted by the heat that each mode carries, and that of the free path needn't be the product of the other two. These medians follow whichever modes still carry the heat, so more scattering can raise them.", "Branches are counted from the lowest at each wavevector.", "The phonons' mesh has 450 wavevectors, and a listed mode's share of the heat is that of all its equivalent wavevectors together. The modes nearest Γ also stand for the longer waves that the mesh misses, so their shares, and those of the lowest frequencies, depend on the mesh.", "Tunnelling between branches is in the conductivity, and is left out of the shares of the heat and of the medians.", "The grains' walls are taken to scatter every phonon. The values by axis within one grain have the bulk crystal's tunnelling.", "An element's sites are numbered in the order in which the structure lists them.", "Wavevectors q are in the reciprocal axes of the conventional cell.", "The remaining notes are on the crystal's structure and ground state.", "The gap in r²SCAN is typically 20 to 30% too narrow, by our tests."], "caution": "The crystal's structure or ground state is in some doubt; see the notes after the results.", "values": {"conductivity_W_per_m_K": 5.8, "conductivity_by_axis_W_per_m_K": {"a": 7.3, "b": 4.1, "c": 6.1}, "isotopically_pure_conductivity_W_per_m_K": 5.8, "conductivity_in_100_nm_grains_W_per_m_K": 4.7, "conductivity_by_axis_within_one_100_nm_grain_W_per_m_K": {"a": 5.8, "b": 3.3, "c": 5.5}, "frequency_below_which_heat_is_carried_in_100_nm_grains_cm-1": {"50%": 107, "90%": 301}, "percent_of_heat_by_the_lowest_three_branches_in_100_nm_grains": 39, "lattice_thermal_diffusivity_mm2_per_s": 3.1, "isochoric_heat_capacity_MJ_per_m3_K": 1.86, "heat_carriers": {"median_free_path_nm": 10, "median_speed_km_per_s": 3.1, "median_lifetime_ps": 3.5, "percent_of_heat_capacity_that_carries_half_the_heat": 4.9}, "frequency_below_which_heat_is_carried_cm-1": {"50%": 85, "90%": 279}, "percent_of_heat_by_frequency_cm-1": {"0 to 50": 29, "50 to 100": 27, "100 to 150": 11, "150 to 200": 13, "200 to 250": 7, "250 to 300": 4, "300 to 350": 2, "350 to 400": 1, "over 400": 5}, "percent_of_heat_by_branch": {"1": 15, "2": 19, "3": 14, "4": 6, "5": 5, "6": 2, "7 to 54": 39}, "modes_that_carry_the_most_heat": [{"branch": 2, "at": "q = (1/5, 0, 0)", "equivalent_wavevectors": 2, "frequency_cm-1": 34, "speed_km_per_s": 4.8, "lifetime_ps": 38, "percent_of_heat": 2.3}, {"branch": 2, "at": "q = (1/5, 1/5, 0)", "equivalent_wavevectors": 4, "frequency_cm-1": 29, "speed_km_per_s": 3.6, "lifetime_ps": 38, "percent_of_heat": 2.1}, {"branch": 3, "at": "q = (0, 1/5, 0)", "equivalent_wavevectors": 2, "frequency_cm-1": 28, "speed_km_per_s": 4.3, "lifetime_ps": 38, "percent_of_heat": 1.5}, {"branch": 1, "at": "q = (2/9, 0, −1/9)", "equivalent_wavevectors": 2, "frequency_cm-1": 23, "speed_km_per_s": 3.8, "lifetime_ps": 36, "percent_of_heat": 1.4}, {"branch": 2, "at": "q = (1/45, 0, −1/9)", "equivalent_wavevectors": 2, "frequency_cm-1": 21, "speed_km_per_s": 3.7, "lifetime_ps": 38, "percent_of_heat": 1.4}, {"branch": 1, "at": "q = (1/45, 0, −1/9)", "equivalent_wavevectors": 2, "frequency_cm-1": 21, "speed_km_per_s": 3.6, "lifetime_ps": 38, "percent_of_heat": 1.3}, {"branch": 2, "at": "q = (2/9, 0, −1/9)", "equivalent_wavevectors": 2, "frequency_cm-1": 26, "speed_km_per_s": 4.0, "lifetime_ps": 30, "percent_of_heat": 1.3}, {"branch": 2, "at": "q = (19/45, 1/5, −1/9)", "equivalent_wavevectors": 4, "frequency_cm-1": 49, "speed_km_per_s": 3.8, "lifetime_ps": 19, "percent_of_heat": 1.0}], "heat_capacity_weighted_anharmonic_linewidth_percent_of_frequency": 1.8, "cubic_forces_at_classical_thermal_displacements_percent_of_harmonic": 13, "four_phonon_percent_of_heat_carrying_phonons_scattering": 7, "tunnelling_percent_of_conductivity": 7}, "structure": {"cell": {"a": 10.458, "b": 10.718, "c": 5.202, "beta": 120.38}, "sites": [["Ge", "4e", 0, 0.2088, 0.25], ["Si", "8f", 0.2117, 0.4201, 0.2928], ["O", "8f", 0.1145, 0.1161, 0.5543], ["O", "8f", 0.1092, 0.297, 0.1539], ["O", "8f", 0.1745, 0.4807, 0.5319]], "relaxed_in": "r²SCAN", "starting_structure": "a calculated one from the Alexandria database"}, "ground_state": {"method": "r²SCAN", "program": "dft", "energy_above_hull_meV_per_atom": 42, "magnetic_order": "none"}, "notes_on_the_results": {"notes": ["The isotopes' scattering is by Tamura's formula, with each atom's density of modes from our own sum over 18,518 wavevectors, in place of phono3py's widths.", "The four-phonon rates are our own sum of the golden rule. Beside the quartic constants, their amplitude has the cubic ones in second order, which cancel much of the quartic term where stiff bonds swing.", "Resonances, which the three-phonon rates already count, are subtracted from the four-phonon ones, and a rate that then falls below zero is set to zero.", "The conductivity would be 7% higher without four-phonon scattering, and 1% lower in the relaxation-time approximation.", "Our own correction for the longest sound waves, which phono3py's mesh samples poorly, gives 8% of the conductivity.", "Tunnelling isn't calculated again for the mean values without four-phonon scattering, with one isotope of each element and in grains, but is held at 0.42 W/(m K).", "By the fitted force constants, the lowest optical mode at Γ is 54 cm⁻¹, with 55% of its kinetic energy on O (32% on O1 and 16% on O3) and 38% on Ge; and the lowest mode of the waves that double the cell, at q = (1/2, 1/2, 1/2), is 27 cm⁻¹, with 44% of its kinetic energy on O (18% on O2 and 15% on O1), 41% on Ge and 15% on Si. Under 40 cm⁻¹ the fit can be off by tens of cm⁻¹, and can hide a weak instability.", "A separate calculation of its harmonic spectrum, by frozen waves, found no imaginary mode at its own wavevectors.", "The remaining notes are on the crystal's structure and ground state.", "The crystal's relaxation moved far from the starting structure."]}, "run_times": {"this_property": ["Drawing of randomly displaced supercells: 2 s on 4 vCPUs (AMD EPYC).", "r²SCAN single point, 74 runs: from 7 s (72 atoms, 4 k-points) to 24 s (90 atoms, 4 k-points) on 16 vCPUs (AMD EPYC), summing to 14 min.", "r²SCAN single point, 8 runs: from 17 s (54 atoms, 6 k-points) to 20 s (90 atoms, 2 k-points) on 4 vCPUs (AMD EPYC), summing to 2.5 min.", "r²SCAN DFPT permittivity and Born charges with their ground state (18 atoms, 45 k-points, further k-points of its own for the field's response): 19 s on 16 vCPUs (AMD EPYC).", "phono3py and our own script, phonon Boltzmann transport with three-phonon scattering and randomly sampled four-phonon processes, after a fit of force constants to given forces (18 atoms, 450 three-phonon q-points): 21 min on 16 vCPUs (AMD EPYC).", "Together these used 9.7 vCPU-hours."]}}